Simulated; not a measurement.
{"formula": "Fr2MoOF5", "space_group": "I4mm", "property": "Bader charges", "method": {"name": "r²SCAN+U (U = 2.7 eV on Mo), with Bader's analysis of the density", "program": "our DFT code", "known_error": "In our tests on over 100 crystals, our DFT code's and VASP's mean charges of an element differed by 0.01 e in the median, and by about 0.3 e at most, in perchlorates, where our DFT code's match a calculation with all the electrons."}, "notes": ["A Bader charge is not an oxidation state: in a salt it's usually smaller, and in an alloy it also counts how the atoms share the space.", "Our own script averages the atoms' charges, and gives any maximum of the density on a bond between two like atoms of a non-metal or metalloid to those atoms.", "The values leave out spin–orbit coupling.", "The remaining notes are on the crystal's structure and ground state.", "Nearly all the compounds of Fr from which the hull is built are copies of like elements' compounds, so a missing competing phase is likelier than usual.", "The gap in r²SCAN+U may be too narrow, but a U on Mo or W can also open a gap in a crystal that is really a metal.", "r²SCAN+U can choose the wrong magnetic order, or give one to a crystal that really has none.", "A U can give moments to a compound with one d electron that really has none, as it does the metal SrVO₃, and VO₂, whose ions really pair."], "caution": "The crystal's structure or ground state is in some doubt; see the notes after the results.", "values": {"mean_charges_e": {"Fr": 0.96, "Mo": 2.79, "O": -0.94, "F": -0.75}, "mean_basin_volumes_Å3": {"Fr": 40.3, "Mo": 9.3, "O": 17.9, "F": 16.6}}, "structure": {"cell": {"a": 6.626, "c": 9.248}, "sites": [["Fr", "4b", 0, 0.5, 0], ["Mo", "2a", 0, 0, 0.2385], ["O", "2a", 0, 0, 0.0542], ["F", "2a", 0, 0, 0.4561], ["F", "8c", 0.209, 0.209, 0.2607]], "relaxed_in": "r²SCAN+U (U = 2.7 eV on Mo)", "starting_structure": "a guess, made by putting other elements into another crystal's structure, with its cell estimated from like compounds, by learned potentials and a fit to DFT's volumes"}, "ground_state": {"method": "r²SCAN+U", "program": "our DFT code", "energy_above_hull_meV_per_atom": 0, "magnetic_order": "ferromagnetic", "kind_of_order_is_decided_in_this_method": false}, "notes_on_the_results": {"notes": ["The basins leave out 6% of the cell, where the density is under 0.001 electrons per bohr³.", "The remaining notes are on the crystal's structure and ground state.", "The magnetic order is undecided, since the lowest states are too close to rank with confidence.", "The gap depends on the order: in r²SCAN+U and on the same k-points, another state, with opposed spins and no net moment, has a gap that is 0.07 eV wider."]}, "run_times": {"this_property": ["Our DFT code, r²SCAN+U single point with Bader charges (9 atoms, 192 k-points, spin-polarised): 87 s on 4 vCPUs (Intel Xeon)."]}}